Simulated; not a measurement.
{"formula": "Fe2Te4O11", "space_group": "P2_1/c", "property": "electric field gradients and quadrupole couplings", "method": {"name": "r²SCAN+U (U = 2.5 eV on Fe)", "program": "dft", "known_error": "In our tests on 74 crystals, none a known magnet or with a U, 83 quadrupole couplings lay typically 10% from the measured ones, but small ones can be far off, and in four salts with nearly degenerate d orbitals Fe's Mössbauer splittings were mostly 1.6 to 3 times too large."}, "notes": ["The gradients are for atoms at rest. Vzz is the tensor's principal value of largest size. A coupling is the size of eQVzz/h, for the isotope's tabulated quadrupole moment Q (Stone, IAEA, INDC(NDS)-0833, 2021). A site's number counts its element's sites in the structure's order.", "Spin–orbit coupling is left out, which can move the gradients at and beside Te. In our tests it moved some heavy elements' by next to nothing, and Bi's in Bi₂Se₃ by over half.", "The gradients are those of the magnetic state, whose order, uneven filling of the orbitals or slight distortion can give a site a gradient or an asymmetry that the structure's symmetry forbids. Where it makes a site's atoms differ, the largest is given. An NQR line leaves out the hyperfine field of that order, which would split it.", "The remaining notes are on the crystal's structure and ground state.", "In our tests on oxides, the gap in r²SCAN with a U missed measured ones by 0.5 eV on average, and was about as often too wide as too narrow.", "r²SCAN+U can choose the wrong magnetic order, or give one to a crystal that really has none."], "caution": "Some of these results are doubtful; see the notes after them.", "values": {"sites": {"Fe1": {"Vzz_1e21_V_per_m2": -2.88, "asymmetry": 0.93}, "Fe2": {"Vzz_1e21_V_per_m2": -3.75, "asymmetry": 0.25}, "Te1": {"Vzz_1e21_V_per_m2": -49.6, "asymmetry": 0.4}, "Te2": {"Vzz_1e21_V_per_m2": -48.1, "asymmetry": 0.38}, "Te3": {"Vzz_1e21_V_per_m2": -50.3, "asymmetry": 0.28}, "Te4": {"Vzz_1e21_V_per_m2": -49.6, "asymmetry": 0.54}, "O1": {"Vzz_1e21_V_per_m2": 11.3, "asymmetry": 0.27, "Vzz_axis": "towards a neighbouring Te", "isotope": "17O", "quadrupole_coupling_size_MHz": 6.99, "highest_NQR_line_MHz": 2.07}, "O2": {"Vzz_1e21_V_per_m2": -7.94, "asymmetry": 1.0, "isotope": "17O", "quadrupole_coupling_size_MHz": 4.91, "highest_NQR_line_MHz": 1.3}, "O3": {"Vzz_1e21_V_per_m2": 6.53, "asymmetry": 0.65, "Vzz_axis": "towards a neighbouring Te", "isotope": "17O", "quadrupole_coupling_size_MHz": 4.04, "highest_NQR_line_MHz": 1.13}, "O4": {"Vzz_1e21_V_per_m2": 11.2, "asymmetry": 0.49, "Vzz_axis": "towards a neighbouring Te", "isotope": "17O", "quadrupole_coupling_size_MHz": 6.91, "highest_NQR_line_MHz": 1.99}, "O5": {"Vzz_1e21_V_per_m2": 8.64, "asymmetry": 0.75, "Vzz_axis": "towards a neighbouring Te", "isotope": "17O", "quadrupole_coupling_size_MHz": 5.35, "highest_NQR_line_MHz": 1.47}, "O6": {"Vzz_1e21_V_per_m2": 10.5, "asymmetry": 0.61, "Vzz_axis": "towards a neighbouring Te", "isotope": "17O", "quadrupole_coupling_size_MHz": 6.51, "highest_NQR_line_MHz": 1.84}, "O7": {"Vzz_1e21_V_per_m2": 11.1, "asymmetry": 0.04, "Vzz_axis": "towards a neighbouring Te", "isotope": "17O", "quadrupole_coupling_size_MHz": 6.89, "highest_NQR_line_MHz": 2.07}, "O8": {"Vzz_1e21_V_per_m2": 10.6, "asymmetry": 0.51, "Vzz_axis": "towards a neighbouring Te", "isotope": "17O", "quadrupole_coupling_size_MHz": 6.54, "highest_NQR_line_MHz": 1.87}, "O9": {"Vzz_1e21_V_per_m2": 10.6, "asymmetry": 0.18, "Vzz_axis": "towards a neighbouring Te", "isotope": "17O", "quadrupole_coupling_size_MHz": 6.54, "highest_NQR_line_MHz": 1.95}, "O10": {"Vzz_1e21_V_per_m2": 10.5, "asymmetry": 0.33, "Vzz_axis": "towards a neighbouring Te", "isotope": "17O", "quadrupole_coupling_size_MHz": 6.47, "highest_NQR_line_MHz": 1.9}, "O11": {"Vzz_1e21_V_per_m2": 10.9, "asymmetry": 0.79, "Vzz_axis": "at 24° to its shortest bond (to Te)", "isotope": "17O", "quadrupole_coupling_size_MHz": 6.77, "highest_NQR_line_MHz": 1.85}}}, "structure": {"cell": {"a": 11.861, "b": 6.981, "c": 14.198, "beta": 123.17}, "sites": [["Fe", "4e", 0.1143, 0.2462, 0.3714], ["Fe", "4e", 0.285, 0.5451, 0.5986], ["Te", "4e", 0.0025, 0.2409, 0.523], ["Te", "4e", 0.2284, 0.7005, 0.3364], ["Te", "4e", 0.3753, 0.2048, 0.3653], ["Te", "4e", 0.3991, 0.1018, 0.6469], ["O", "4e", 0.0451, 0.7437, 0.2721], ["O", "4e", 0.0701, 0.0625, 0.4607], ["O", "4e", 0.0947, 0.0804, 0.9734], ["O", "4e", 0.164, 0.7231, 0.6134], ["O", "4e", 0.2063, 0.0756, 0.8228], ["O", "4e", 0.2431, 0.0653, 0.3722], ["O", "4e", 0.278, 0.7094, 0.4853], ["O", "4e", 0.2933, 0.1791, 0.2071], ["O", "4e", 0.3653, 0.1732, 0.0632], ["O", "4e", 0.4553, 0.6767, 0.7096], ["O", "4e", 0.4744, 0.5374, 0.8951]], "relaxed_in": "r²SCAN+U (U = 2.5 eV on Fe)", "starting_structure": "a measured one from the Crystallography Open Database"}, "ground_state": {"method": "r²SCAN+U", "program": "dft", "energy_above_hull_meV_per_atom": 0, "magnetic_order": "antiferromagnetic"}, "notes_on_the_results": {"notes": ["By Löwdin's projections, O1's p orbital along the axis of Vzz holds 1.49 electrons, and the two across it 1.80 each on average; O4's p orbital along the axis of Vzz holds 1.49 electrons, and the two across it 1.80 each on average; O7's p orbital along the axis of Vzz holds 1.50 electrons, and the two across it 1.81 each on average. These counts move charge from anions to cations, so they compare only between sites with like neighbours, and to about 0.03 electron. In our tests such counts followed large changes of a gradient, but not always those of about 10%.", "Where the asymmetry is near 1, Vzz's sign and axis say little."]}, "run_times": {"this_property": ["r²SCAN+U single point with electric field gradients (136 atoms, 24 k-points, spin-polarised): 4.6 min on 32 vCPUs (AMD EPYC).", "r²SCAN+U single point (136 atoms, 24 k-points, spin-polarised): 6.7 min on 32 vCPUs (AMD EPYC).", "Together these used 6.0 vCPU-hours."]}}